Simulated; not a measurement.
{"formula": "MnSnF6", "space_group": "R-3", "property": "orbital make-up of the electronic states", "method": {"name": "r²SCAN+U (U = 1.7 eV on Mn), with Löwdin's projections of the states", "program": "our DFT code", "known_error": "In our tests on eleven compounds of Cr to Ni, VASP's U, which acts on other orbitals than our DFT code's, gave the d states 1 to 9 points more of the valence edge, in one made the lowest empty state another band's, and moved the d states' centre up by up to 0.4 eV and the anion's p down by up to 0.6 in the five where those were compared, while another choice of orbitals often changes a share by 10 to 60% of itself."}, "notes": ["Our DFT code projects the states on free atoms' orbitals, made orthogonal by Löwdin's method, and our own script averages over energy, so counts and shares are approximate.", "A shell's centre is the mean energy of the middle 80% of its filled states, over all its element's atoms, and its marks are the means around their 10% and 90% points. Its count includes its share of the bonds, so a formally empty shell has one too.", "What a shell has below the lowest energy that is counted, as in the 2s bands of N, O and F, is left out, so its count can be short.", "Energies are from the valence-band top, and states are counted down to −12 eV, or −17 for Sn 5s. A shell may have gaps between its marks, so its centre is a mean and needn't be a level. Weight in a distant band can pull a mark far out, and the centre too.", "The U lowers the filled states of the shell that it acts on and raises the empty ones, so these figures depend on its size.", "The shares of the highest filled and the lowest empty state are means over any states that are degenerate with them. Those within 0.3 eV can differ, since a flatter band nearby can outweigh that state.", "These states are calculated without spin–orbit coupling, which would split Sn 5p.", "The remaining notes are on the crystal's structure and ground state.", "In our tests on five chlorides and bromides, the gap in r²SCAN with a U was up to 1.5 eV too narrow. We have tested no fluoride, whose gap may be several eV too narrow.", "r²SCAN+U can choose the wrong magnetic order, or give one to a crystal that really has none."], "caution": "Some of these results are doubtful; see the notes after them.", "values": {"filled_shells": {"Mn 3d": {"electrons_per_atom": 5.1, "centre_eV": -1.51, "lower_mark_eV": -4.9, "upper_mark_eV": -0.2}, "Sn 5s": {"electrons_per_atom": 0.5, "centre_eV": -8.21, "lower_mark_eV": -8.3, "upper_mark_eV": -6.7}, "Sn 5p": {"electrons_per_atom": 0.6, "centre_eV": -5.76, "lower_mark_eV": -6.4, "upper_mark_eV": -4.0}, "F 2p": {"electrons_per_atom": 5.7, "centre_eV": -4.21, "lower_mark_eV": -6.3, "upper_mark_eV": -3.2}}, "shares_within_0.3_eV_of_the_valence_band_top_percent": {"Mn 3d": 73, "F 2p": 23, "Sn 5s": 1, "Sn 5p": 1, "the rest": 3}, "shares_within_0.3_eV_of_the_conduction_band_bottom_percent": {"Sn 5s": 43, "F 2p": 15, "Sn 5p": 1, "the rest": 41}, "shares_of_the_highest_filled_state_percent": {"Mn 3d": 71, "F 2p": 27, "the rest": 2}, "shares_of_the_lowest_empty_state_percent": {"Sn 5s": 42, "F 2p": 13, "the rest": 45}}, "structure": {"cell": {"a": 5.286, "c": 14.329}, "sites": [["Mn", "3a", 0, 0, 0], ["Sn", "3b", 0, 0, 0.5], ["F", "18f", 0.012, 0.3836, 0.2467]], "relaxed_in": "r²SCAN+U (U = 1.7 eV on Mn)", "starting_structure": "a calculated one from the Materials Project"}, "ground_state": {"method": "r²SCAN+U", "program": "our DFT code", "energy_above_hull_meV_per_atom": 0, "magnetic_order": "antiferromagnetic"}, "notes_on_the_results": {"notes": ["The rest of the states lies in shells that aren't named, such as most elements' outer s, or in no orbital, as between the atoms. At the conduction-band bottom it is so large that the named shells are a poor description. Most metals' empty p shells aren't projected on, so their neighbours' counts and shares take in part of that weight."]}, "run_times": {"this_property": ["Our DFT code, r²SCAN+U single point with density of states (16 atoms, 100 k-points, 770-point k-mesh for the density of states, spin-polarised): 67 s on 16 vCPUs (AMD EPYC)."]}}